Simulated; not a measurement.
{"formula": "BiFeSc2O6", "space_group": "R3", "property": "altermagnetism and spin splitting", "method": {"name": "r²SCAN+U (U = 2.5 eV on Fe)", "program": "dft", "known_error": "Its classing of a given order agreed with a second analysis for all 137 antiferromagnets in our tests, so it is as sure as the calculated order and structure."}, "notes": ["The values leave out spin–orbit coupling.", "The remaining notes are on the crystal's structure and ground state.", "In our tests on oxides, the gap in r²SCAN with a U missed measured ones by 0.5 eV on average, and was about as often too wide as too narrow.", "With spin–orbit coupling a gap in r²SCAN+U is usually too narrow, so it needn't be nearer the real one than the gap without.", "r²SCAN+U can choose the wrong magnetic order, or give one to a crystal that really has none."], "values": {"is_altermagnet": false, "largest_spin_moment_within_a_sphere_μB": 4.01}, "structure": {"cell": {"a": 5.441, "c": 14.406}, "sites": [["Bi", "3a", 0, 0, 0], ["Fe", "3a", 0, 0, 0.4822], ["Sc", "3a", 0, 0, 0.2728], ["Sc", "3a", 0, 0, 0.7813], ["O", "9b", 0.017, 0.6686, 0.5416], ["O", "9b", 0.0312, 0.4156, 0.0475]], "relaxed_in": "r²SCAN+U (U = 2.5 eV on Fe)", "starting_structure": "a calculated one from the Alexandria database"}, "ground_state": {"method": "r²SCAN+U", "program": "dft", "energy_above_hull_meV_per_atom": 98, "magnetic_order": "antiferromagnetic"}, "notes_on_the_results": {"notes": ["In the calculated order, spins are opposed in 2/3 of the Fe–Fe pairs at 5.44 Å and in 1/3 at 5.74 Å. The real crystal's pattern can be another.", "It isn't an altermagnet, since a translation takes one spin's atoms to the other's, which makes the two spins' bands the same at every k-point. None of the orders that were searched is one."]}}